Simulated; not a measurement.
{"formula": "K4CePu3O12", "space_group": "P-1", "property": "magnetic ground state among collinear orders", "method": {"name": "r²SCAN", "program": "dft", "known_error": "On compounds of Ce, Yb and the actinides in our tests, it told rightly whether a magnet has a net moment or is an antiferromagnet in 29 of 41, and gave moments to 30 of 43 that have no magnetic order."}, "notes": ["The moments are spins alone, and a site's is that within a sphere whose radius is about 0.4 of its atom's shortest bond.", "A label such as Pu1 counts that element's sites, in the structure's order.", "The values with spin–orbit coupling rest on a further run, with no atom moved and the spins started along c. All the others leave it out. A small change in an actinide's spin doesn't show that the coupling matters little.", "The crystal's structure is within 0.1 Å of space group R-3.", "A partly filled 5f shell has several states in r²SCAN, and a calculation can end in one that is up to 0.1 eV per atom above the lowest, with another gap and another ranking of the magnetic orders. An order of the 5f electrons can distort a crystal far more here than it really does: in our tests it strained a cubic one by 3.5%.", "The moments on plutonium are the spins alone, without the orbital moment, which opposes the spin and is usually as large or larger. The real moments on plutonium, and their order, may be quite different, or they may vanish.", "r²SCAN puts the filled 5f levels of plutonium too high and the empty ones too low, so the real gap may be much wider than r²SCAN's, as it was by 1.5 to 2 eV in our tests of three dioxides.", "With spin–orbit coupling a gap in r²SCAN is usually too narrow, so it needn't be nearer the real one than the gap without."], "caution": "Some of these results are doubtful; see the notes after them.", "values": {"magnetic_order": "ferrimagnetic", "kind_of_order_is_decided_in_this_method": false, "net_moment_μB_per_formula_unit": 2.0, "magnetisation_T": 0.074, "site_moments_μB": {"Pu1": 1.97, "Pu3": -2.74, "Pu2": 2.73, "O6": 0.05, "O3": -0.06, "O2": -0.07, "O1": -0.08, "O4": 0.06, "O5": -0.05}, "with_spin_orbit": {"sizes_of_spin_moments_μB": {"Pu": {"from": 1.81, "to": 2.53}}, "net_spin_moment_μB_per_formula_unit": 1.89}, "without_it_on_the_same_k_points": {"sizes_of_spin_moments_μB": {"Pu": {"from": 1.97, "to": 2.74}}, "net_spin_moment_μB_per_formula_unit": 2.0}, "list_of_orders": [{"order": "parallel spins", "energy_meV_per_magnetic_atom": 0}, {"order": "spins opposed in 1/3 of the Pu–Pu pairs at 4.28 Å and half at 6.06 Å", "energy_meV_per_magnetic_atom": 7.0}, {"order": "the ground state's order (spins opposed in 2/3 of the Pu–Pu pairs at 4.28 Å and 2/3 at 6.06 Å)", "energy_meV_per_magnetic_atom": 16.1}, {"order": "spins opposed in 1/3 of the Pu–Pu pairs at 4.28 Å and 2/3 at 6.06 Å", "energy_meV_per_magnetic_atom": 32}, {"order": "spins opposed in all of the Pu–Pu pairs at 4.28 Å and none at 6.06 Å", "energy_meV_per_magnetic_atom": 68}]}, "structure": {"cell": {"a": 7.413, "b": 7.416, "c": 7.426, "alpha": 109.45, "beta": 109.46, "gamma": 109.43}, "sites": [["K", "1a", 0, 0, 0], ["K", "1e", 0.5, 0.5, 0], ["K", "1f", 0.5, 0, 0.5], ["K", "1g", 0, 0.5, 0.5], ["Ce", "1b", 0, 0, 0.5], ["Pu", "1c", 0, 0.5, 0], ["Pu", "1d", 0.5, 0, 0], ["Pu", "1h", 0.5, 0.5, 0.5], ["O", "2i", 0.0007, 0.2727, 0.7616], ["O", "2i", 0.2387, 0.5024, 0.2316], ["O", "2i", 0.2502, 0.7629, 0.0013], ["O", "2i", 0.2548, 0.2533, 0.491], ["O", "2i", 0.2604, 0.0072, 0.7595], ["O", "2i", 0.4928, 0.7357, 0.7384]], "relaxed_in": "r²SCAN", "starting_structure": "a calculated one from the Alexandria database"}, "ground_state": {"method": "r²SCAN", "program": "dft", "energy_above_hull_meV_per_atom": 39}, "notes_on_the_results": {"notes": ["By their coarse meshes of k-points, the list's energies can be several meV off.", "The crystal's relaxation began in space group Im-3m with 20 atoms in the primitive cell, and didn't keep that symmetry.", "The magnetic order is undecided, since most of the net moment is that of Pu spins, alone or in chains or layers, on which the other spins' couplings largely cancel, and no order was obtained that differs only in that these alternate. The values are for the one that ends lowest. Spins are opposed in all of the Pu1–Pu3 pairs at 4.28 Å and in all of the Pu2–Pu3 pairs at 4.29 Å. The pairs that O bridges at over 140° are Pu–O–Pu at 4.28 Å (176 to 178°), 2/3 opposed.", "This is the lowest state found from 20 collinear starts. The list's distances and energies, per Pu, are from rougher runs with fewer k-points, on one structure from earlier in the search, far from the final one. With the two compared states relaxed and with the full k-points, this state lies 63 meV per Pu below parallel spins. The list leaves out further states, from +21 up. In the list, the states at 0, +32 and +68 are metals.", "This order ends lower than in the list, after a relaxation that shifts atoms by up to 0.16 Å.", "The starting structure's symmetry leaves electrons in a partly filled degenerate level, so strains that split it were tried too, and led to this state. Parallel spins weren't found with it split alike, so the difference between the two isn't a coupling of spins alone.", "Spin–orbit coupling, which the search of orders leaves out, splits an f shell's levels by itself, so the real crystal may gain nothing by distorting."]}}